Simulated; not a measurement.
{"material": "amorphous Ta₆₉Ba₁₈Bi₁₃ oxide", "family": "optical oxide films and glasses", "design": {"base": "Ta", "second": "Ba", "second_percent": 18, "third": "Bi", "third_percent": 13, "fourth": null, "fourth_percent": 0}, "nominal_atomic_percent": {"Ba": 5.81, "Bi": 4.19, "O": 67.74, "Ta": 22.26}, "method": "One cell of this glass, which learned potentials quenched from the melt and DFT then relaxed. One cell's values scatter about the glass's. Springs kept the hot anions from pairing. So fast a quench leaves more disorder than a real glass has, and the composition may really crystallise or unmix. VASP then calculated the cells in r²SCAN+rVV10 at one k-point, without spin. A cell counts as relaxed if no force is over 0.15 eV/Å. A learned potential proposes how the ions follow a strain or a field, and directions in which it slides are pinned. That can leave one cell's modulus a fifth too high. The moduli are Voigt's averages, an upper bound. Neighbours are counted within 1.32 times the cation's usual distance to its three nearest anions, and their means are over the cations. The mean bond length averages each kind of bond's median. The formation energy is from the elements' crystals and molecules, whose runs had their own cutoff and k-meshes, with no correction. The electrons' responses are plain r²SCAN's. The spectrum is of independent electrons on a finer mesh, with the empty bands raised by HSE06's shift. Tauc's line is fitted where α is 30,000 to 200,000 per cm, and no gap is given where it ends well below the cells' lowest transitions. The index is at 633 nm, from ε∞ in a finite field, with that spectrum's dispersion.", "check_against_measurements": {"summary": "Against measurements on dense films and bulk glasses of oxides and oxynitrides, this method's mean error, and its root-mean-square error in a change, were: density 1% low and 5% (45 cases); Young's modulus 18% low and 21% (29 cases); index 1% high and 3% (34 cases); dielectric constant κ 3% low and 37% (76 cases); Tauc gap 13% low and 23% (31 cases, and 1 with no value). Over amorphous materials of all sorts, they were 1% high and 2% for 50 bond lengths, and 1% high and 13% for 53 coordination numbers. No formation energy or thermal conductivity was compared.", "properties": {"density": {"bar": "met", "least_change_taken_as_resolved": "12%"}, "Young's modulus": {"bar": "missed, with an error in a change of 21% (23% among films), against a bar of 11% and 64% for predicting no change", "least_change_taken_as_resolved": "26%"}, "refractive index": {"bar": "missed, with an error in a change of 4.1% among films, against a bar of 3.5% and 19% for predicting no change", "least_change_taken_as_resolved": "7%"}, "dielectric constant κ": {"bar": "missed, with an error in a change of 37% (45% among films), against a bar of 15% and 90% for predicting no change", "least_change_taken_as_resolved": "57%"}, "Tauc gap": {"bar": "missed, with an error in a change of 23%, against a bar of 9% and 39% for predicting no change", "least_change_taken_as_resolved": "26%"}, "mean bond length": {"bar": "missed, with an error in a change of 2.7% among films, against a bar of 2% and 22% for predicting no change", "least_change_taken_as_resolved": "4%"}, "mean coordination number": {"bar": "missed, with an error in a change of 13% (15% among films), against a bar of 10% and 69% for predicting no change", "least_change_taken_as_resolved": "17%"}}}, "atoms_in_the_cell": {"Ba": 6, "Bi": 4, "O": 67, "Ta": 22}, "density_g_per_cm3": 7.822, "youngs_modulus_gpa": 83.368, "mean_coordination": 6.625, "mean_bond_length_angstrom": 2.253, "formation_energy_ev_per_atom": -2.996, "bulk_modulus_gpa": 76.626, "shear_modulus_gpa": 31.611, "failures": [], "structure_from_the_learned_potential": {"cubic_cell_side_angstrom": 11.365, "positions_angstrom": {"Ba": [[3.17, 8.24, 0.536], [6.929, 11.28, 3.053], [11.131, 8.771, 9.246], [4.398, 3.911, 0.849], [4.172, 2.35, 5.384], [11.198, 2.075, 4.056]], "Bi": [[7.308, 7.517, 6.172], [2.929, 11.288, 9.27], [8.187, 4.65, 3.486], [2.46, 5.097, 7.717]], "O": [[6.188, 4.675, 10.097], [7.06, 10.396, 0.358], [8.501, 9.113, 5.641], [8.218, 1.672, 10.438], [9.38, 10.27, 10.366], [0.599, 8.571, 1.783], [2.007, 0.676, 5.207], [6.5, 1.775, 0.974], [5.582, 8.295, 4.71], [9.346, 10.266, 7.79], [9.528, 3.803, 5.994], [8.862, 7.182, 10.889], [6.944, 3.35, 4.78], [8.537, 6.396, 8.323], [1.922, 7.123, 5.008], [3.588, 6.632, 9.617], [0.428, 5.468, 3.912], [2.946, 9.788, 5.532], [10.496, 3.557, 8.439], [1.441, 10.454, 7.863], [6.942, 11.162, 5.789], [4.838, 6.34, 1.594], [9.123, 9.1, 1.691], [3.814, 9.358, 9.326], [7.479, 6.886, 1.819], [4.462, 4.089, 7.708], [4.526, 0.022, 11.008], [6.948, 11.277, 9.086], [10.635, 7.738, 3.676], [3.751, 7.432, 6.921], [7.747, 3.995, 7.803], [2.493, 4.399, 5.679], [0.173, 8.658, 6.246], [9.485, 6.439, 5.93], [2.071, 6.113, 2.139], [4.31, 0.213, 7.352], [8.587, 4.632, 10.793], [4.141, 6.31, 4.091], [5.463, 2.15, 9.768], [8.687, 1.165, 7.371], [6.095, 6.611, 8.359], [2.802, 10.579, 1.577], [3.387, 8.892, 3.265], [6.264, 2.058, 7.131], [10.865, 1.049, 9.371], [9.316, 2.639, 1.712], [0.236, 5.637, 6.794], [8.748, 1.388, 4.896], [0.458, 6.776, 0.121], [6.443, 7.75, 10.605], [6.942, 6.167, 4.214], [4.436, 0.296, 3.751], [1.484, 10.383, 10.755], [1.485, 1.794, 11.127], [1.863, 3.215, 8.695], [11.008, 11.192, 1.584], [1.796, 1.064, 2.63], [10.881, 0.176, 6.008], [0.821, 10.112, 3.973], [10.768, 5.995, 9.171], [7.006, 4.142, 1.769], [10.155, 5.669, 1.652], [6.11, 8.86, 2.045], [5.911, 9.15, 7.506], [11.223, 3.961, 11.005], [9.515, 10.58, 3.975], [3.177, 3.761, 3.164]], "Ta": [[2.801, 10.896, 3.517], [6.25, 0.529, 10.877], [10.653, 9.699, 2.767], [7.33, 6.223, 9.817], [8.024, 2.626, 6.2], [0.284, 6.722, 2.18], [1.344, 0.254, 0.861], [11.296, 7.006, 5.385], [9.114, 0.263, 9.226], [0.354, 2.734, 9.669], [8.043, 3.053, 0.547], [9.821, 5.127, 7.531], [5.969, 3.435, 8.526], [3.666, 8.113, 4.981], [4.555, 7.779, 8.57], [10.348, 5.699, 11.006], [5.835, 7.141, 2.893], [2.503, 5.263, 3.948], [1.115, 10.534, 6.04], [7.619, 8.471, 0.746], [9.012, 10.942, 5.947], [6.029, 11.011, 7.406]]}}, "structure_relaxed_by_dft": {"cubic_cell_side_angstrom": 11.253, "positions_angstrom": {"Ba": [[3.22, 8.067, 0.659], [6.6, 10.345, 3.294], [11.006, 8.747, 9.14], [3.669, 3.486, 0.704], [4.098, 2.282, 5.448], [10.994, 1.904, 4.021]], "Bi": [[7.203, 7.304, 5.959], [2.896, 0.036, 9.152], [8.535, 4.732, 3.61], [2.326, 5.14, 7.69]], "O": [[6.436, 4.481, 10.313], [6.705, 10.502, 0.463], [8.397, 8.978, 5.602], [8.029, 1.738, 10.46], [8.792, 10.006, 10.382], [0.524, 8.539, 1.717], [1.936, 0.638, 5.159], [6.213, 2.176, 0.978], [5.591, 8.43, 4.893], [9.151, 10.173, 7.866], [9.578, 3.647, 5.966], [9.172, 7.333, 10.522], [7.066, 3.681, 4.788], [8.527, 6.416, 8.242], [1.905, 7.011, 5.024], [3.513, 6.791, 9.623], [0.385, 5.411, 3.855], [2.817, 9.577, 5.484], [10.34, 3.452, 8.449], [1.387, 10.404, 7.837], [6.791, 10.99, 6.114], [4.676, 5.821, 1.339], [8.821, 8.949, 1.733], [4.307, 9.525, 8.984], [7.426, 6.659, 0.57], [4.268, 4.14, 7.724], [4.211, 0.463, 11.086], [6.684, 0.008, 9.111], [10.495, 7.679, 3.64], [3.911, 7.305, 6.917], [7.822, 4.078, 7.775], [2.425, 4.327, 5.702], [0.126, 8.55, 6.253], [9.366, 6.225, 5.765], [2.125, 6.084, 2.198], [4.218, 0.213, 7.217], [8.762, 4.664, 10.656], [4.151, 6.155, 4.144], [5.341, 2.31, 9.6], [8.575, 1.247, 7.516], [5.979, 5.997, 8.453], [2.732, 10.364, 1.609], [3.455, 8.818, 3.271], [6.169, 2.41, 7.052], [10.606, 0.944, 9.565], [9.091, 2.81, 1.752], [0.241, 5.508, 6.656], [8.449, 1.3, 4.98], [0.708, 6.691, 0.132], [6.484, 7.923, 9.994], [7.24, 6.467, 3.73], [4.365, 0.293, 3.748], [1.588, 10.18, 10.598], [1.537, 1.698, 11.01], [1.809, 3.15, 8.615], [10.807, 11.031, 1.492], [1.746, 1.027, 2.554], [10.688, 0.12, 6.019], [0.698, 10.04, 3.915], [10.868, 5.898, 8.961], [7.123, 4.57, 1.888], [10.067, 5.733, 1.567], [6.089, 8.333, 1.648], [6.185, 8.696, 7.475], [0.11, 3.986, 10.945], [9.318, 10.507, 3.965], [3.052, 3.611, 3.181]], "Ta": [[2.747, 10.735, 3.54], [5.975, 0.851, 10.865], [10.427, 9.594, 2.759], [7.427, 6.163, 9.836], [7.913, 2.682, 6.19], [0.326, 6.692, 2.17], [1.318, 0.143, 0.847], [11.21, 6.896, 5.331], [8.844, 0.342, 9.208], [0.328, 2.681, 9.637], [7.839, 3.285, 0.549], [9.709, 5.042, 7.483], [5.896, 3.732, 8.468], [3.784, 7.929, 4.925], [4.767, 7.619, 8.586], [10.437, 5.764, 10.81], [6.222, 6.459, 2.028], [2.49, 5.164, 3.965], [1.072, 10.365, 6.009], [7.694, 8.791, 0.227], [8.823, 10.802, 5.999], [5.762, 10.546, 7.601]]}}, "run_times": ["melt and quench on the learned potential PET-MAD-S 1.6 (with VASP's single points, to correct its pressure), 6 runs (97 to 99 atoms): 7,895 to 9,243 s each on 4 vCPUs (AMD EPYC).", "r²SCAN+rVV10 relaxation in VASP, 6 runs (97 to 99 atoms): 896 to 2,714 s each on 16 vCPUs (AMD EPYC, Intel Xeon).", "r²SCAN response to a field in VASP, 4 runs (97 to 99 atoms): 1,306 to 2,745 s each on 16 vCPUs (AMD EPYC, Intel Xeon).", "r²SCAN response to a field in VASP (again, by damped steps, as the Born charges had missed their sum rule), 3 runs (99 atoms): 2,243 to 4,596 s each on 16 vCPUs (AMD EPYC, Intel Xeon).", "r²SCAN+rVV10 force constants in VASP, 4 runs (97 to 99 atoms): 526 to 841 s each on 16 vCPUs (AMD EPYC, Intel Xeon).", "r²SCAN+rVV10 elastic constants in VASP, 6 runs (97 to 99 atoms): 1,013 to 1,351 s each on 16 vCPUs (AMD EPYC, Intel Xeon).", "HSE06 levels in VASP, 4 runs (97 to 99 atoms): 298 to 474 s each on 16 vCPUs (AMD EPYC, Intel Xeon).", "r²SCAN optical spectrum in VASP, 4 runs (97 to 99 atoms): 538 to 1,326 s each on 16 vCPUs (AMD EPYC, Intel Xeon)."]}